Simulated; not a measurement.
{"formula": "Ir2Ga5", "space_group": "C2/c", "property": "optical response and colour of a metal", "method": {"name": "r²SCAN", "program": "dft", "known_error": "In our tests on 21 metals, its reflectance near 633 nm missed the measured one by 4 percentage points in the median, but by 19 to 28 in copper, TiN and AuAl₂, and in an earlier test by 38 in VN."}, "notes": ["The spectrum is that of independent particles, without local fields or spin–orbit coupling. The free electrons' damping isn't calculated, but taken as 0.1 eV. The transitions between bands are smeared by 0.1 eV, and their lifetimes, which would smooth peaks and dips, are left out.", "A reflectance is a flat surface's at normal incidence, and the colour is that of its mirror reflection in daylight. They and ε are means over polarisations. The film is free-standing and has that mean ε, and the sunlight is AM1.5G. The sphere is far smaller than the wavelength, and a value for a range is a mean over photon energy. The dip is the lowest clear local minimum from 390 to 750 nm, and its place is only rough.", "The lowest plasmon is taken as the first energy at which ε₁ rises through zero with an ε₂ under 2, or under 5 if that zero is sharp. The strongest peak of energy loss can lie far higher. Over 8 eV ε₁ often grazes zero, so the plasmon can be many eV wide, and another zero could have counted. Its energy hasn't been tested against measurement."], "values": {"unscreened_plasma_energy_of_free_electrons_eV": 2.95, "least_unscreened_plasma_energy_over_polarisations_eV": 2.05, "polarisation_of_plasmon_and_onset": "in the direction in which the crystal conducts best", "lowest_plasmon_eV": 17.01, "interband_onset_eV": null, "reflectance_percent": {"450 nm": 48, "550 nm": 49, "633 nm": 52, "650 nm": 52}, "permittivity_at_633_nm": {"ε1": 11, "ε2": 23}, "dip_in_reflectance": {"wavelength_nm": 520, "reflectance_percent": 48}, "interband_ε2": {"0.5 eV": 10, "0.75 eV": 14, "1 eV": 21, "1.25 eV": 20, "1.5 eV": 22, "2 eV": 23, "3 eV": 19, "5 eV": 12}, "colour_CIELAB": {"L*": 76, "a*": 2, "b*": 1, "C*": 2}, "sunlight_absorbed_by_an_opaque_piece_percent": 49, "daylight_through_a_10_nm_film_percent": 22, "width_of_hyperbolic_range_eV": 0.06, "absorption_of_a_small_sphere_in_water_um2_per_um3": {"400 to 700 nm": 9.9, "700 to 1350 nm": 3.4}, "mean_interband_ε2_from_800_to_2500_nm": 18}, "structure": {"cell": {"a": 13.123, "b": 4.775, "c": 7.463, "beta": 104.12}, "sites": [["Ir", "8f", 0.1089, 0.1519, 0.071], ["Ga", "4e", 0, 0.8465, 0.25], ["Ga", "8f", 0.0787, 0.3484, 0.4208], ["Ga", "8f", 0.2255, 0.0817, 0.842]], "relaxed_in": "r²SCAN", "starting_structure": "a calculated one from the Alexandria database"}, "ground_state": {"method": "r²SCAN", "program": "dft", "energy_above_hull_meV_per_atom": 23, "magnetic_order": "none"}, "notes_on_the_results": {"notes": ["The free electrons' plasma energy is 2.95 eV (4.2 at 10° from c, 2.1 along b and 2.1 at 25° from a). The plasmon is given for light polarised in the direction in which the crystal conducts best. That polarisation's ε₁ first rises through zero at 0.70 eV, but with an ε₂ of 27 that is too damped to count as a plasmon. The lowest zero that is sharp, or has little loss, is the plasmon at 17.01 eV.", "Up to 8 eV, the mean ε₂ of the transitions between bands has a local peak of 23 at 1.9 eV. For light polarised in the direction in which the crystal conducts best, the ε₂ of the transitions between bands is already over 1 at 0.3 eV, the lowest energy that is looked at, so no onset is given. A clear window, in which it stays under 1 just above the plasmon, is looked for only where the plasmon lies under 5 eV.", "At 633 nm, depending on the polarisation, the reflectance runs from 49 to 54%, a contrast of 5 points.", "The absorption of a small sphere of it in water has no strong, clear peak between 0.5 and 5 eV, but rises to 39 μm² per μm³ by 5 eV. The sphere's plasmon needs ε₁ near −3.5 and a small ε₂.", "From 0.47 eV to 0.53 eV the crystal is hyperbolic: ε₁ is negative for one polarisation and positive for another, and in both larger in size than ε₂. The loss matters least at 0.49 eV, where ε is −39 + 30i along c and 11 + 8.0i along b. Its lower end is set by the positive ε₁, and just beyond it ε is 8.6 + 8.8i along b. Its upper end is set by the negative ε₁, and just beyond it ε is −25 + 27i along c."]}, "run_times": {"this_property": ["r²SCAN single point with independent-particle optics (14 atoms, 288 k-points, 188 bands, k·p interpolation between the k-points): 86 s on 16 vCPUs (AMD EPYC)."]}}